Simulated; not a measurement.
{"defect": "a vacancy of O", "place": "4.4 Å into the amorphous HfSiO₄ from interface 2, the lower (001) face of Si under HfSiO₄", "stack": "HfSiO₄ on Si(001)", "series": ["the O vacancy in a stack of HfSiO₄ on Si(001), by its depth at interface 2, the lower (001) face of Si under HfSiO₄"], "model": "The clean cell has 234 atoms and is 10.9 × 10.9 Å in the plane. It repeats 17 Å of Si and 16 Å of amorphous HfSiO₄, with no vacuum. The cell is a periodic stack of 17 Å of Si(001), at its own r²SCAN lattice in the plane, and 16 Å of amorphous HfSiO₄, of about 5.5 g/cm³. The channel's two faces have 24 Si–O and 4 Si–H bonds, and 2 Si–Si between their own atoms. The film has just enough oxygen to close every shell. The learned potentials NEP89 and PET-MAD melted the film and cooled it over about 160 ps, with restraints that kept the faces' chosen bonds, the layers and a small dipole, and kept it from crystallising. It was chosen from several such quenches for a clean gap and a weak field in the channel, in r²SCAN. r²SCAN made and undid 24 defects in it, to let it settle, and relaxed its atoms and its period. A real interface has many local structures, and this is only one model.", "method": "Plane-wave PAW DFT in our DFT code, with waves that fade out about a cutoff of 510 eV and end at 561, the one k-point (¼, ¼, ¼) and 0.01 eV of Gaussian smearing. The meta-GGA r²SCAN and the screened hybrid HSE06 each relaxed all the atoms, at a fixed lattice. The learned potential PET-MAD, which knows no charge, relaxed 50 starts near this site and proposed 14 forms. Rough neutral single points, and then the relaxed states' orbitals, suggested which charges could be stable with the Fermi level between about -1.6 and 2.7 eV on HSE06's scale below. No charge past ±4 was tried, nor past ±2 in a cell that differs from the clean one only by an O atom or an added H. r²SCAN relaxed the likeliest forms, and some that were built by rule, with the charge +2, +1 or 0. In each charge that it held, it also relaxed any new form among the lowest two that another learned potential found from those forms and 32 or more distortions. That search had two rounds, whose starts and forms are counted together, repeats included. The second had more and other distortions, and handed up to twice as many forms to r²SCAN. HSE06 relaxed the lowest of them and further starts, with the charge +1 or 0. Each charge's lowest state was then solved again, in every functional, with a free spin and a search for lower electronic states. A charge counts only if it stays at the defect. Its periodic images are removed by this study's own solution of Komsa and Pasquarello's model, with a Gaussian charge and a fitted dipole between layers of calculated permittivity, lined up at the far atoms. As a check, HSE06 relaxed each state again in a cell of twice the area, without that search. A layer's band edges are calculated apart, in the same functional on a k-mesh, and lined up by the potential at its inner atoms. They are the bulk material's, and lack a thin layer's confinement, though a monolayer's are those of the lone sheet. A crystal's have r²SCAN's shift from spin–orbit coupling, which nothing else has, and a glass's lie in the tails of its bands. No energy has vibrations or temperature.", "known_errors": "Against 10 measured levels of dangling bonds at Si and SiC under SiO₂, HSE06 was 0.58 eV off on average (28% of the gap). That failed our check, as it did no better between like cases than predicting no change. On Si its +1/0 levels were on average 0.31 eV too low (28%), and its 0/−1 levels 0.13 eV too high (12%). On SiC those of a C adatom over a second-layer C, which may not be the measured centre, were 2.01 eV too high (62%). Against 46 measured levels of main-group defects in bulk crystals, placed in the middle of such stacks' channels, HSE06 gave a value for 43, and was 0.13 eV off on average (7% of the gap). That missed our marks, but beat predicting no change between like cases. Against 24 measured levels of transition metals placed likewise, HSE06 was 0.18 eV off on average (13% of the gap). That passed our check. Against 9 measured levels in insulators, which are less surely assigned, HSE06 gave a value for 7, and was 0.54 eV off on average (8% of the insulator's calculated gap), mostly too low. That missed our marks, but beat predicting no change between like cases. Against 36 measured valence offsets at insulators, HSE06 was 0.73 eV off on average (36% of their size), mostly too low. That missed our marks, but beat predicting no change between like cases. HSE06's isotropic hyperfine couplings were a median of 22% from 9 measured ones. That missed our marks, but beat predicting no change between like cases. A 4×4 k-mesh moved r²SCAN's formation energies of seven defects by up to 0.03 eV (about 1%) in a stack on Si that is 12 Å wide, and a Si vacancy's by 0.18 eV (about 5%) in one of 11 Å. The search for forms had one round unless the method says two, and it can miss a lower one, above all in a glass. After one round, a harder search put some charge over 0.1 eV lower in r²SCAN in 18 of 70 random defects, by 0.55 eV on average (19% of those formation energies) and up to 1.3. After two, a third round did so in 8 of 50 others, by 0.47 eV on average (23% of those formation energies) and up to 1.0. A state with fewer than two unpaired electrons had our DFT code's light search for lower electronic states, and its standard one lowered none of 180 such states. In 139 defects, VASP's r²SCAN levels on the same structures differed by 0.02 eV on average (0.8% of the first layer's HSE06 gap).", "notes": ["In HSE06 these atoms have left their sites in the clean stack, by up to 1.6 Å: in charge 0, O123. The energies and levels of such a charge include that rearrangement.", "A cell of twice the area moves HSE06's energy of charge 0 by +0.18 eV, so the values aren't converged to better than that.", "No vacancy was annealed. An ionic glass can close up around an ionised one, so charge +2 may reach lower forms, which would raise its levels. In two bulk cells of amorphous IGZO, anneals gained 0.5 to 0.9 eV, though much of that may have been the glass's own ageing.", "None of the other charges that were tried gave HSE06 a deep level in that range. This cell can't show a shallow level.", "The defect may have further levels in its own layer's wider gap, since a charge whose orbital lies in the bands of Si can't be kept on it here."], "conventions": "Edges, levels and orbitals count from each functional's own valence edge of Si, where that layer comes nearest to the defect. A formation energy has the Fermi level there, and exchanges atoms with O₂ molecules. Atoms keep their numbers in the clean stack. The near atoms' places count from the defect's centre, with z across the layers. Each is at its periodic image nearest that, so a bond may cross the cell's edge. An IAO charge is an atom's charge in our DFT code's intrinsic atomic orbitals.", "the_site_in_the_clean_stack_in_HSE06": {"atoms": [{"atom": "O161", "bonds_angstrom": ["Si 1.648", "Si 1.697", "Hf 2.179"], "bond_angles_degrees": [103.1, 119.5, 130.0], "iao_charge": -0.86}], "distances_between_its_neighbours_angstrom": [2.89, 3.05, 3.48]}, "band_edges_eV": {"HSE06": {"Si": {"valence": 0.0, "conduction": 1.13}, "amorphous HfSiO₄": {"valence": -3.22, "conduction": 2.68}}, "HISS": {"Si": {"valence": 0.0, "conduction": 1.41}, "amorphous HfSiO₄": {"valence": -3.66, "conduction": 3.07}}, "TASK": {"Si": {"valence": 0.0, "conduction": 1.0}, "amorphous HfSiO₄": {"valence": -2.98, "conduction": 2.74}}, "r²SCAN": {"Si": {"valence": 0.0, "conduction": 0.76}, "amorphous HfSiO₄": {"valence": -2.68, "conduction": 2.07}}, "G₀W₀ from HSE06, in the bulk crystal, on HSE06's scale, with no like correction to the defect's levels": {"known_error": "G₀W₀'s edges aren't shown to be better than the hybrids'. It has no vertex terms or vibrations, its gap of Si is 1.41 eV, or 26% over the 1.12 measured at room temperature, and a start from r²SCAN made seven crystals' gaps 6 to 15% narrower.", "Si": {"valence": -0.55, "conduction": 0.86}}}, "lowest held charges as the Fermi level rises through the gap of Si": {"HSE06": ["0"], "HISS": ["0"], "TASK": ["0"], "r²SCAN": ["0"]}, "charge_states": [{"charge": "0", "formation_energy_eV": {"HSE06": 5.05, "HISS": 5.37, "r²SCAN": 5.26}, "in_HSE06": {"net_spin_moment_mu_B": 0, "atoms": [{"atom": "Si129", "bonds_angstrom": {"O163": 1.652, "O167": 1.67, "O229": 1.717, "Hf218": 2.786}, "bond_angles_degrees": [90.4, 98.4, 106.0, 106.1, 107.8, 137.7], "iao_charge": 1.04, "iao_charge_in_the_clean_stack": 1.73}, {"atom": "Si228", "bonds_angstrom": {"O180": 1.599, "O123": 1.65, "O210": 1.674, "O148": 1.689}, "bond_angles_degrees": [95.6, 102.1, 110.0, 110.8, 117.8, 118.1], "iao_charge": 1.73, "iao_charge_in_the_clean_stack": 1.74}, {"atom": "Hf218", "bonds_angstrom": {"O166": 1.904, "O195": 2.091, "O176": 2.146, "O148": 2.347, "O216": 2.353, "Si129": 2.786}, "iao_charge": 1.5, "iao_charge_in_the_clean_stack": 1.65}, {"atom": "O123", "bonds_angstrom": {"Si228": 1.65, "Si5": 1.674}, "bond_angles_degrees": [152.1], "iao_charge": -0.88, "iao_charge_in_the_clean_stack": -0.84}, {"atom": "Hf145", "bonds_angstrom": {"O188": 2.0, "O180": 2.007, "O160": 2.027, "O151": 2.068, "O167": 2.266, "O210": 2.365}, "iao_charge": 1.62, "iao_charge_in_the_clean_stack": 1.64}, {"atom": "O128", "bonds_angstrom": {"Si141": 1.572, "Hf193": 1.982}, "bond_angles_degrees": [147.2], "iao_charge": -0.84, "iao_charge_in_the_clean_stack": -0.87}, {"atom": "Hf222", "bonds_angstrom": {"O187": 1.977, "O158": 2.037, "O167": 2.128, "O186": 2.139, "O151": 2.148, "O136": 2.157}, "iao_charge": 1.65, "iao_charge_in_the_clean_stack": 1.66}], "distances_across_the_defect_angstrom": {"Si129–Hf218": 2.79, "Si129–Si228": 3.59, "Si228–Hf218": 3.69}, "new_bonds_angstrom": {"O123–Si228": 1.65, "Si129–Hf218": 2.79, "Hf145–O167": 2.27}, "broken_bonds_angstrom": {"O123–Hf145": 3.82, "O128–Hf222": 3.16}, "largest_move_of_a_host_atom_angstrom": {"within 5 Å": 1.57, "beyond": 0.62}, "localised_orbitals": [{"eV": -1.46, "spin": "both", "filling": 1.0, "share_on_the_near_atoms": 0.53, "largest_shares": {"Si129": 0.25, "Hf218": 0.09, "O229": 0.04}}], "included_correction_for_periodic_images_eV": 0.0, "near_atoms_angstrom": {"Si129": [-0.78, -1.12, -0.38], "Hf218": [-0.49, 1.51, 0.48], "O148": [1.35, 0.68, 1.68], "O166": [-0.05, 1.83, -1.35], "O167": [0.2, -2.38, -0.88], "O229": [-1.68, -1.73, 0.95], "O195": [-2.5, 0.92, 0.5], "O163": [-2.13, -1.2, -1.33], "Si228": [1.81, -0.89, 2.08], "O210": [0.61, -2.05, 2.2], "O180": [2.58, -1.59, 0.86], "Si139": [1.36, 2.18, -2.08], "O131": [2.42, 2.35, -0.84], "O176": [0.47, 3.21, 1.37], "Hf224": [-3.57, -1.09, 0.36], "O164": [1.92, 1.05, -3.09], "Hf145": [1.68, -3.35, 0.54], "O216": [-2.01, 3.3, 0.6], "Hf222": [0.35, -3.49, -2.69], "O123": [2.65, -1.12, 3.48], "O160": [0.17, -4.53, 1.18], "O151": [1.98, -4.01, -1.4], "O158": [-1.47, -2.9, -3.41], "O186": [0.66, -2.08, -4.26], "Si141": [3.51, -3.83, -1.96], "O188": [3.26, -4.48, 1.0], "O187": [-0.45, -5.24, -2.21], "Si5": [3.12, -2.05, 4.79], "O128": [3.38, -3.79, -3.53], "O136": [1.07, -4.95, -4.1], "Hf193": [3.02, -4.79, -5.2]}}, "change of HSE06's formation energy in a cell of twice the area, eV": 0.18, "higher_forms_without_the_electronic_search": {"r²SCAN": [{"eV_higher": 0.45, "net_spin_moment_mu_B": 0, "new_bonds_angstrom": {"Si129–Si228": 2.43}}]}}], "charges_tried_and_not_held": {"HSE06": {"+1": "a hole lay in the stack's own filled states, wholly or in part"}, "r²SCAN": {"+2": "a hole lay in the stack's own filled states, wholly or in part", "+1": "a hole lay in the stack's own filled states, wholly or in part"}}, "agreement_of_the_functionals": {"formation_energies_of_one_sign": "1 of 1"}, "run_times": ["r²SCAN relaxation in our DFT code, 13 runs (233 to 234 atoms): 97 to 451 s each on 16 vCPUs (AMD EPYC, AMD EPYC 9755, Intel Xeon, Intel Xeon 6975P-C).", "search of the defect's forms with the learned potential PET-MAD, 2 runs (233 atoms): 229 to 365 s each on 16 vCPUs (AMD EPYC).", "r²SCAN single point with a search for lower states in our DFT code, 2 runs (233 to 234 atoms): 191 to 257 s each on 16 vCPUs (AMD EPYC, Intel Xeon).", "r²SCAN rough single points on the proposed forms in our DFT code, 2 runs (233 atoms): 114 to 180 s each on 16 vCPUs (Intel Xeon, Intel Xeon 6975P-C).", "relaxations with a learned potential, and not DFT, 2 runs (233 atoms): 9 to 12 s each on one shared H100.", "HSE06 relaxation in our DFT code, 3 runs (233 to 234 atoms): 419 to 3,386 s each on 16 vCPUs (AMD EPYC, Intel Xeon).", "HSE06 single point with a search for lower states in our DFT code (234 atoms): 46 s on one H200.", "HSE06 single point with a search for lower states in our DFT code (233 atoms): 1,664 s on 32 vCPUs (AMD EPYC 9755).", "HISS single point with a search for lower states in our DFT code (233 atoms): 1,415 s on 32 vCPUs (Intel Xeon).", "HISS single point with a search for lower states in our DFT code (234 atoms): 94 s on one H100.", "TASK single point with a search for lower states in our DFT code, 2 runs (233 to 234 atoms): 209 to 554 s each on 16 vCPUs (AMD EPYC).", "HSE06 relaxation in our DFT code (468 atoms): 43 s on one H200.", "HSE06 relaxation in our DFT code (467 atoms): 49 s on one H100."]}